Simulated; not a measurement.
{"formula": "Mg2In2Se5", "space_group": "P-3m1", "property": "point defect", "of": {"defect": "Al on Mg's site"}, "method": {"name": "r²SCAN+rVV10 supercell at one k-point, searched from several starting structures in PBEsol, corrected for its size, and set against HSE06's band edges", "program": "VASP 6.6.1, with our DFT code for the band edges and the permittivity, and pydefect 0.10.1 for the correction"}, "notes": ["Charges from +1 to −1 were calculated, in a supercell of 63 atoms whose images lie 10.6 Å apart. There, at one mean-value k-point, away from Γ, VASP relaxed eleven defect structures with PBEsol, and then, with r²SCAN+rVV10, the best at each charge that the defect held. A relaxation stops, often at its first step in the second functional, once it is predicted to gain under 4 meV more in the first or 8 meV in the second, and that gain is counted. One that runs out of steps may have up to 50 meV left. The size correction (after Kumagai and Oba) uses a static permittivity of 9.0 to 13.5 by axis.", "Only the nearest neighbours are listed, so longer bonds may be left out."], "caution": "Some of these results are doubtful; see the notes after them.", "values": {"host_band_gap_eV": 1.45, "stable_charges": [1, 0], "transition_levels": [{"charges": "+1/0", "above_valence_band_eV": 1.43, "below_conduction_band_eV": 0.01, "kind": "shallow donor"}], "formation_energy_with_fermi_level_at_valence_band_top_eV": {"+1": -1.03, "0": 0.4}, "formation_energy_with_fermi_level_in_mid_gap_eV": -0.31, "growth_for_these_energies": {"favours_the_defect": "most", "chemical_potentials_from_elements_at_0_K_eV": {"Al": -1.26, "Mg": -2.08}, "in_equilibrium_with": ["the phases into which the crystal would decompose, in its place", "solid MgSe from the Materials Project", "solid MgIn₂Se₄ from the Materials Project", "solid InSe from the Materials Project", "solid MgAl₂Se₄ (structure by analogy)"]}}, "structure": {"cell": {"a": 4.021, "c": 16.431}, "sites": [["Mg", "2d", "1/3", "2/3", 0.0957], ["In", "2d", "1/3", "2/3", 0.6714], ["Se", "1a", 0, 0, 0], ["Se", "2d", "1/3", "2/3", 0.404], ["Se", "2d", "1/3", "2/3", 0.8233]], "relaxed_in": "r²SCAN+rVV10", "starting_structure": "a calculated one, made by putting other elements into a structure from the Materials Project or the Crystallography Open Database and relaxing it with the learned potential PET-OMat"}, "ground_state": {"method": "r²SCAN+rVV10", "program": "our DFT code", "energy_above_hull_meV_per_atom": 11, "magnetic_order": "none"}, "notes_on_the_results": {"notes": ["Aligned by the mean electrostatic potential, HSE06's valence-band top lies 0.27 eV below r²SCAN+rVV10's, and its conduction-band bottom 0.13 eV above r²SCAN+rVV10's, whose gap is 1.05 eV with the supercell's settings. Unless it is said below, a deep level stays put while those edges move, so its depth changes by that edge's shift.", "The level (+1/0) is shallow: no deeper state of its electron was found by a search that began in PBEsol, and a hydrogen-like model with a calculated band mass of 0.16 free-electron masses binds it by roughly 0.015 eV.", "At a charge of +1, it has 6 Se at 2.58 to 2.64 Å, where Mg had 6 Se at 2.68 to 2.80 Å.", "These energies put the crystal 11 meV per atom above its competing phases of other formulas, which is within the functional's error, so it is taken as level with them, which narrows the chemical potentials' range or fixes them.", "With the Fermi level at the valence-band top, the formation energy is 2.98 eV at a charge of −1. By these runs that charge is never stable, and in a larger cell the defect may not keep it.", "With the Fermi level less than 1.03 eV above the valence-band top its energy is below zero, so it would form until it had pushed the Fermi level back.", "The remaining notes are on the crystal's structure and ground state.", "At its size, the gap in r²SCAN+rVV10 is typically 20 to 40% too narrow, by our tests, and can be under half the real one."], "on_the_method": {"known_error": "Twenty donors' levels were 0.15 eV from measured ones on average, but the seven deeper than 0.1 eV were 0.4 off and the worst 1.4; formation energies were 0.5 eV off for Schottky and Frenkel pairs, nearly all in halides, and a like calculation of neutral oxygen vacancies was 0.8 eV off."}}, "run_times": {"this_property": ["Our DFT code, r²SCAN single point, 2 runs (9 atoms): 5 s (72 k-points) and 7 s (225 k-points) on 4 vCPUs.", "Our DFT code, r²SCAN single point with band energies, 2 runs (9 atoms, 72 k-points): 6 s (bands at 4 k-points) and 10 s (bands at 59 k-points) on 4 vCPUs.", "Our DFT code, HSE06 single point (9 atoms, 98 k-points): 62 s on 16 vCPUs (Intel Xeon).", "Our DFT code, r²SCAN single point with band energies (9 atoms, 98 k-points, bands at 4 k-points): 7 s on 4 vCPUs (Intel Xeon 6975P-C).", "Our DFT code, r²SCAN DFPT Γ-point phonons, permittivity and Born charges with their ground state (9 atoms, 144 k-points, 288-point k-mesh for the density and further k-points of its own for the field's response): 3.3 min on 4 vCPUs (AMD EPYC 9R45).", "pydefect, finite-size charge corrections, 14 runs: 2 to 4 s each on 4 vCPUs, summing to 32 s.", "Its runs, timed or not, include those on the perfect crystal, and any on an element, but not those behind its hull of competing phases."]}}